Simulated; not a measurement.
{"formula": "Ni2RhSn4", "space_group": "R-3m", "property": "plasma frequency and Fermi velocity", "method": {"name": "r²SCAN", "program": "The DFT code and BoltzTraP2 26.3.1", "known_error": "In our tests on 28 metals, its plasma frequencies missed the measured ones by 13% in the median and were mostly too high, most of all in the magnets Fe and FeSn, at 1.7 and 2.6 times the measured."}, "notes": ["BoltzTraP2 interpolated the bands from 198 irreducible k-points. The sums over the Fermi surface are at 300 K, without spin–orbit coupling. The plasma frequency is Drude's, unscreened. All electrons are taken to have one mean free path λ, which isn't calculated. Correlations that make electrons heavier are left out."], "structure": {"cell": {"a": 4.095, "c": 27.221}, "sites": [["Ni", "6c", 0, 0, 0.0976], ["Rh", "3a", 0, 0, 0], ["Sn", "6c", 0, 0, 0.2001], ["Sn", "6c", 0, 0, 0.3814]], "relaxed_in": "r²SCAN", "starting_structure": "a calculated one from the Alexandria database"}, "values": {"plasma_frequency_eV": 5.86, "rms_fermi_velocity_1e5_m_per_s": 8.24, "resistivity_times_mean_free_path_1e-16_ohm_m2": 12.0, "lowest_plasma_frequency_eV": 4.08, "highest_plasma_frequency_eV": 6.58, "resistivity_times_mean_free_path_along_best_axis_1e-16_ohm_m2": 9.63, "resistivity_times_mean_free_path_along_worst_axis_1e-16_ohm_m2": 23.4}, "ground_state": {"method": "r²SCAN", "program": "dft", "energy_above_hull_meV_per_atom": 52, "magnetic_order": "none"}, "notes_on_the_results": {"notes": ["The plasma frequency is 6.58 eV in the ab plane and 4.08 along c, with a root mean square of 5.86. On their own k-mesh, these sums have 0.36 states per eV and atom at the Fermi level.", "The resistivity times λ is 9.63 × 10⁻¹⁶ Ω m² in the ab plane and 23.4 along c, with a harmonic mean of 12.0."]}, "run_times": {"this_property": ["r²SCAN single point with band energies (7 atoms, 432 k-points, bands at 80 k-points): 16 s on 4 vCPUs (AMD EPYC).", "r²SCAN single point with band energies, 2 runs (7 atoms, 432 k-points): 8 s (bands at 198 k-points) and 12 s (bands at 320 k-points) on 16 vCPUs (AMD EPYC).", "BoltzTraP2, band interpolation and Boltzmann transport, 2 runs (7 atoms, 6 bands): 10 s (80 irreducible k-points) and 11 s (198 irreducible k-points) on 4 vCPUs (AMD EPYC).", "Together these used 7.8 vCPU-minutes."]}}